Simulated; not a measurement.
{"formula": "Ni4PdN", "space_group": "C2/c", "property": "optical response and colour of a metal", "method": {"name": "r²SCAN", "program": "dft", "known_error": "In our tests on 21 metals, its reflectance near 633 nm missed the measured one by 4 percentage points in the median, but by 19 to 28 in copper, TiN and AuAl₂, and in an earlier test by 38 in VN."}, "notes": ["The spectrum is that of independent particles, without local fields or spin–orbit coupling. The free electrons' damping isn't calculated, but taken as 0.1 eV. The transitions between bands are smeared by 0.1 eV, and their lifetimes, which would smooth peaks and dips, are left out.", "A reflectance is a flat surface's at normal incidence, and the colour is that of its mirror reflection in daylight. They and ε are means over polarisations. The film is free-standing and has that mean ε, and the sunlight is AM1.5G. The sphere is far smaller than the wavelength, and a value for a range is a mean over photon energy.", "The lowest plasmon is taken as the first energy at which ε₁ rises through zero with an ε₂ under 2, or under 5 if that zero is sharp."], "structure": {"cell": {"a": 11.427, "b": 4.595, "c": 5.083, "beta": 106.17}, "sites": [["Ni", "8f", 0.0979, 0.0848, 0.9367], ["Ni", "8f", 0.2019, 0.4148, 0.6526], ["Pd", "4e", 0, 0.3969, 0.25], ["N", "4c", 0.25, 0.25, 0]], "relaxed_in": "r²SCAN", "starting_structure": "a calculated one from the Alexandria database"}, "values": {"unscreened_plasma_energy_of_free_electrons_eV": 2.44, "least_unscreened_plasma_energy_over_polarisations_eV": 1.98, "polarisation_of_plasmon_and_onset": "in the direction in which the crystal conducts best", "lowest_plasmon_eV": null, "interband_onset_eV": null, "reflectance_percent": {"450 nm": 54, "550 nm": 57, "633 nm": 60, "650 nm": 60}, "permittivity_at_633_nm": {"ε1": -5.7, "ε2": 20}, "interband_ε2": {"0.5 eV": 128, "0.75 eV": 69, "1 eV": 49, "1.25 eV": 37, "1.5 eV": 27, "2 eV": 20, "3 eV": 12, "5 eV": 5.9}, "plasmonic_quality_−ε1/ε2_at_633_nm": 0.28, "colour_CIELAB": {"L*": 80, "a*": 1, "b*": 4, "C*": 4}, "sunlight_absorbed_by_an_opaque_piece_percent": 37, "daylight_through_a_10_nm_film_percent": 24, "width_of_hyperbolic_range_eV": 0.0, "absorption_of_a_small_sphere_in_water_um2_per_um3": {"400 to 700 nm": 17, "700 to 1350 nm": 4.5}, "mean_interband_ε2_from_800_to_2500_nm": 56}, "ground_state": {"method": "r²SCAN", "program": "dft", "energy_above_hull_meV_per_atom": 60, "magnetic_order": "none"}, "notes_on_the_results": {"notes": ["The free electrons' plasma energy is 2.44 eV (2.7 along b, 2.6 at 7° from a and 2.0 nearly perpendicular to the ab plane). The plasmon is given for light polarised in the direction in which the crystal conducts best. That polarisation's ε₁ first rises through zero at 0.20 eV, but with an ε₂ of 251 that is too damped to count as a plasmon. That polarisation has no plasmon up to 24 eV.", "For light polarised in the direction in which the crystal conducts best, the ε₂ of the transitions between bands is already over 1 at 0.3 eV, the lowest energy that is looked at, so no onset is given.", "At 633 nm, depending on the polarisation, the reflectance runs from 56 to 65%, a contrast of 9 points.", "The absorption of a small sphere of it in water has no strong, clear peak between 0.5 and 5 eV, but rises to 90 μm² per μm³ by 5 eV. The sphere's plasmon needs ε₁ near −3.5 and a small ε₂.", "From 6.62 eV to 7.29 eV, ε₁ is negative for one polarisation and positive for another, and that is the widest of several such stretches. But to count as hyperbolic it has to be larger in size than ε₂ in both, and no such range is 0.05 eV wide. Within that stretch it comes nearest at 6.91 eV, where ε is −0.47 + 2.5i along c and 0.51 + 2.7i perpendicular to the bc plane."]}, "run_times": {"this_property": ["r²SCAN single point with independent-particle optics (12 atoms, 480 k-points, 189 bands, k·p interpolation between the k-points): 70 s on 16 vCPUs (AMD EPYC)."]}}